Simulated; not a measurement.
{"formula": "Y3AlO6", "space_group": "R-3", "property": "surface energy and band edges", "of": {"face": "(1 1 -2 0)", "terminations": ["half a plane of O, with Y at 0.11 Å beneath it as cut", "half a plane of O, with O at 0.13 Å and 2 Y at 0.76 Å beneath it as cut"]}, "method": {"name": "r²SCAN on a slab, with HSE06 for the band edges that are marked so", "program": "dft", "known_error": "In our tests on ten faces, ionisation energies were on average 0.4 eV off in HSE06 and 0.8 in r²SCAN, and up to 1.1 and 1.7 too low (MgO), and seven faces' affinities 0.3 and 0.4 eV off on average, and up to 0.9 and 1.2; the surface energy is untested."}, "notes": ["The band edges are the crystal's own, and leave out the face's states in the gap, which either side may hold.", "The cut leaves half of one plane on each side, and a face that ends in a whole plane can have very different values.", "The cut breaks 16.8 Y–O (2.26 to 2.33 Å) and 2.7 Al–O (1.94 to 1.98 Å) bonds per nm², for the two new faces together.", "The slab's two sides differ, so its energy and stress are their means, and any pair of numbers is in the order of the terminations.", "The slab is bare and stoichiometric. A learned potential (PET-OMat) chose its cut and starting positions, from which r²SCAN relaxed it, with its middle held. A reconstruction may have been missed.", "The remaining notes are on the crystal's structure and ground state.", "The gap in r²SCAN is typically 20 to 30% too narrow, by our tests."], "caution": "Some of these results are doubtful; see the notes after them.", "values": {"mean_surface_energy_J_per_m2": 1.47, "ionisation_energy_eV": [5.43, 5.54], "electron_affinity_eV": [0.16, 0.27], "ionisation_energy_hse06_eV": [6.13, 6.22], "electron_affinity_hse06_eV": [-0.24, -0.15], "filled_surface_states_above_valence_top_eV": 1.06, "empty_surface_states_below_conduction_bottom_eV": 2.1, "mean_tensile_surface_stress_averaged_over_directions_N_per_m": 1.0, "outer_atoms_move_out_from_slab_middle_A": [{"O": -0.02}, {"O": 0.32}]}, "structure": {"cell": {"a": 9.245, "c": 10.576}, "sites": [["Y", "18f", 0.042, 0.2681, 0.2023], ["Al", "3a", 0, 0, 0], ["Al", "3b", 0, 0, 0.5], ["O", "18f", 0.0273, 0.1809, 0.8911], ["O", "18f", 0.0284, 0.1955, 0.4033]], "relaxed_in": "r²SCAN", "starting_structure": "a calculated one from the Materials Project", "slab": {"atoms": 200, "thickness_A": 23.1, "surface_cell": {"a": 8.84, "b": 12.79, "gamma": 86.3}}}, "ground_state": {"method": "r²SCAN", "program": "dft", "energy_above_hull_meV_per_atom": 59, "magnetic_order": "none"}, "notes_on_the_results": {"notes": ["Relaxing forms new Y–O bonds of 2.06 Å in place of severed ones.", "It moves O atoms by up to 2.8 Å, so the values are of a face that has rearranged, and may no longer end as it was cut.", "The remaining notes are on the crystal's structure and ground state.", "Another structure of this formula, one from the Materials Project in space group Cmc2_1, lies 43 meV per atom below the crystal."]}, "run_times": {"this_property": ["The learned potential PET-OMat, first guess at the structure, which DFT may not use (20 atoms): 11 s on 4 vCPUs (AMD EPYC).", "The learned potential PET-OMat, screening and relaxations of candidate slabs, 5 runs: from 95 s (at most 128 atoms, 1 face) to 15 min (at most 128 atoms, 14 faces) on 16 vCPUs (AMD EPYC), summing to 33 min.", "r²SCAN single point, 17 runs: from 8 s (40 atoms, 36 k-points) to 5.2 min (120 atoms, 36 k-points, cell with vacuum) on 16 vCPUs (AMD EPYC), summing to 24 min.", "r²SCAN single point, 2 runs (20 atoms): 15 s (52 k-points) and 17 s (72 k-points) on 4 vCPUs (AMD EPYC).", "r²SCAN single point (200 atoms, 35 k-points, cell with vacuum): 9.9 min on 32 vCPUs (AMD EPYC).", "r²SCAN relaxation in a fixed cell, 6 runs (cell with vacuum): from 41 s (120 atoms, 3 k-points, 6 steps) to 2.8 min (200 atoms, 4 k-points, 8 steps) on 16 vCPUs (AMD EPYC), summing to 8.8 min.", "r²SCAN single point with band energies, 3 runs (cell with vacuum): from 2.2 min (180 atoms, 4 k-points, bands at 11 k-points) to 7.2 min (200 atoms, 6 k-points, bands at 17 k-points) on 16 vCPUs (AMD EPYC), summing to 12 min.", "r²SCAN single point with band energies, 2 runs (20 atoms, bands at 1 k-point): 6 s (3×3×3 k-mesh) and 8 s (32 k-points) on 4 vCPUs (AMD EPYC).", "HSE06 single point with band energies, 2 runs (20 atoms, 3×3×3 k-mesh): 14 s (bands at 1 k-point) and 18 s (bands at 2 k-points) on 16 vCPUs (AMD EPYC).", "HSE06 single point, 3 runs (cell with vacuum): from 99 s (120 atoms, 2 k-points) to 1.9 min (80 atoms, 4 k-points) on 16 vCPUs (AMD EPYC), summing to 5.4 min.", "Together these used 28 vCPU-hours.", "These runs were for 4 cuts of its faces together."]}}